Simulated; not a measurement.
{"formula": "ScGaMoO6", "space_group": "P4_2nm", "property": "relaxed structure and formation energy", "method": {"name": "r²SCAN", "program": "dft", "known_error": "On oxides and halides in our tests, it missed measured formation enthalpies by 0.07 eV per atom and volumes by 1% on average. Its competing phases and elements may have used any of our builds. Put on one zero, their energies agreed within 0.13 meV per atom in nine of ten, but about one magnetic run in fifty ended in another state."}, "notes": ["A learned potential took the relaxation's first steps, and DFT finished it. No distortion of lower symmetry was looked for, except any that an order of spins or orbitals brings, so the crystal may be unstable against one.", "The hull is built from a list of measured and predicted phases of these elements, in the same method. Most of those were relaxed by a learned potential and then loosely by DFT, which in a few left the potential's cell as it was.", "In our tests the cohesive energies of 22 transition metals missed by 0.4 eV per atom on average, and a compound carries its elements' errors in proportion.", "A label such as O1 counts that element's sites, in the structure's order.", "Our list of phases has no other structure of this formula, so none was compared.", "The gap in r²SCAN is typically 20 to 30% too narrow, by our tests."], "values": {"formation_energy_eV_per_atom": -2.529, "energy_above_hull_meV_per_atom": 87, "cohesive_energy_eV_per_atom": 5.81, "band_gap_eV": 1.88, "gap_is_direct": true, "least_direct_gap_eV": 1.88, "density_g_per_cm3": 5.14, "volume_Å3_per_atom": 11.01, "magnetic_order": "none", "dimensions_of_bonding": 3, "is_polar": true, "nearest_neighbours_Å": {"Mo–O": 1.87, "Ga–O": 1.97, "Sc–O": 2.07}, "neighbours": {"Sc": "6 O (2 at 2.07, 2 at 2.08 and 2 at 2.15 Å) [ScO₆ octahedron, angles 75 to 101°]", "Ga": "6 O (2 at 1.97, 2 at 1.98 and 2 at 1.99 Å) [GaO₆ octahedron, angles 77 to 98°]", "Mo": "6 O (2 at 1.87 and 4 at 1.94 Å) [MoO₆ octahedron, angles 78 to 96°]", "O1": "1 Mo at 1.94 Å, 1 Ga at 1.97 Å and 1 Sc at 2.08 Å", "O2": "1 Mo at 1.87 Å, 1 Ga at 1.99 Å and 1 Sc at 2.15 Å", "O3": "1 Mo at 1.94 Å, 1 Ga at 1.98 Å and 1 Sc at 2.07 Å"}, "shortest_distances_of_other_pairs_Å": {"Sc–Ga": 2.98, "Sc–Mo": 3.03, "Ga–Mo": 3.06}, "lowest_mixture_of_other_formulas": [{"formula": "Sc2Mo3O12", "space_group": "Pbcn", "share_of_atoms": 0.63, "formation_energy_eV_per_atom": -2.667, "structure_is_from": "the Materials Project"}, {"formula": "Ga2O3", "space_group": "C2/m", "share_of_atoms": 0.185, "formation_energy_eV_per_atom": -2.087, "structure_is_from": "the Materials Project"}, {"formula": "ScGaO3", "space_group": "P6_3cm", "share_of_atoms": 0.185, "formation_energy_eV_per_atom": -2.973, "structure_is_from": "the Materials Project"}], "energy_above_that_mixture_meV_per_atom": 87}, "structure": {"cell": {"a": 4.673, "c": 9.076}, "sites": [["Sc", "2a", 0, 0, 0], ["Ga", "2a", 0, 0, 0.3288], ["Mo", "2a", 0, 0, 0.6659], ["O", "4c", 0.1852, 0.1852, 0.4994], ["O", "4c", 0.1992, 0.1992, 0.8124], ["O", "4c", 0.2069, 0.2069, 0.1706]], "relaxed_in": "r²SCAN", "before_relaxation": {"source": "a calculated one from the Alexandria database", "space_group": "P4_2nm", "cell": {"a": 4.737, "c": 9.199}, "sites": [["Sc", "2a", 0, 0, 0], ["Ga", "2a", 0, 0, 0.3288], ["Mo", "2a", 0, 0, 0.6657], ["O", "4c", 0.1858, 0.1858, 0.4996], ["O", "4c", 0.1983, 0.1983, 0.8143], ["O", "4c", 0.2055, 0.2055, 0.1696]]}}, "notes_on_the_results": {"notes": ["Through its 6 O, Sc shares edges with 1 Ga and 1 Mo, and corners with 4 Ga and 4 Mo. Through its 6 O, Ga shares edges with 1 Sc and 1 Mo, and corners with 4 Sc and 4 Mo. Through its 6 O, Mo shares edges with 1 Sc and 1 Ga, and corners with 4 Sc and 4 Ga.", "The formation energy is relative to hcp Sc (ferromagnetic in r²SCAN, unlike the real metal; the moments lower that metal by about 40 meV per Sc atom), α-Ga, bcc Mo and O₂ molecules.", "No moments survive from a start with parallel spins.", "The band gap is direct, at Γ."]}, "run_times": {"relaxation_and_ground_state": ["The learned potential PET-MAD, first guess at the structure, which DFT may not use (18 atoms): 11 s on 4 vCPUs (AMD EPYC).", "r²SCAN single point, 2 runs (18 atoms): 21 s (75 k-points, spin-polarised) and 21 s (192 k-points) on 4 vCPUs (AMD EPYC).", "r²SCAN relaxation (18 atoms, 75 k-points, 6 steps): 20 s on 4 vCPUs (AMD EPYC).", "r²SCAN single point with band energies (18 atoms, 75 k-points, bands at 58 k-points): 12 s on 16 vCPUs (AMD EPYC).", "r²SCAN single point with band energies (18 atoms, 75 k-points, bands at 3 k-points): 11 s on 4 vCPUs (AMD EPYC).", "Together these used 8.8 vCPU-minutes."]}}